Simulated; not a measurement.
{"property": "adsorption energy", "adsorbate": "RuO4", "adsorbate_name": "ruthenium tetroxide", "adsorbate_formula": "O4Ru", "surface": "bare rutile TiO₂(110)", "series": ["Adsorption of compounds of Ru on bare rutile TiO₂(110), changing the ligands", "Adsorption of RuO4 on the bare (110) faces of rutile oxides, changing the metal", "Adsorption of RuO4 on rutile TiO₂(110), changing how the surface is ended"], "definition": "The energy of the slab with one adsorbate, less those of the relaxed clean slab and the free adsorbate, so that a negative one means binding. It has no zero-point, thermal or spin–orbit term.", "method": "Plane-wave PAW DFT, with a dipole correction and Gaussian smearing of 0.01 eV, extrapolated to none. r²SCAN+rVV10 relaxed the slabs at a cutoff of 570 eV with a shifted 2×2 mesh. rev-vdW-DF2, RPBE-D3, HSE06-D3 and ωB97M-V are self-consistent single points on those structures, at 510 eV (570 for ωB97M-V). D3 is the dftd3 library's, with zero damping for RPBE and Becke–Johnson damping for HSE06. The free adsorbate is in a box, at Γ. The DFT code's cutoffs are the middle of a smooth edge, and its single points have its search for lower electronic states. The slab's runs have no spin, and that with the adsorbate was tested for a magnetic state.", "slab": "The slab was cut from the bulk crystal, with 3 trilayers, of which the lowest is held. Its back has split water, which stands in for the crystal below. Its cell has 78 O, 12 H and 36 Ti, and one adsorbate on one side, which is 0.87 per nm².", "search": "The learned potential PET-MAD with D3 and another learned potential proposed poses from 208 starts and 48 further moves. DFT took a few steps in 8 trials, and went on to relax 4. The search was for the whole molecule, and didn't look for its reactions, whose products may lie much lower. Starts were put in contact, so a barrier may lie between the gas and a structure here.", "known_errors": "Against 25 measured energies of small molecules on bare MgO, TiO₂ and ZnO, r²SCAN+rVV10 passed our check. It missed them by 0.12 eV on average (20% of their mean), always binding too strongly, and changes between like cases by 0.08 eV (23%). The other methods' errors in the energies were 9% in rev-vdW-DF2, 17% in RPBE-D3, 24% in HSE06-D3 and 19% in ωB97M-V. None of those adsorbates had Ru, so this case counts as unchecked. In 76 adsorptions of molecules on silicon and, less often, its oxide and nitride, mostly weak ones, the mean differences from our values corrected to CCSD(T) were 8% (0.05 eV) for r²SCAN+rVV10, 10% for rev-vdW-DF2, 12% for ωB97M-V, 15% for RPBE-D3 and 17% for HSE06-D3. In 70 random cases, two searches that were at least as thorough as this one differed by over 0.05 eV in five (by up to 1.2 eV, or about 50%), and in a sixth only one of them found a minimum with the molecule whole. So a lower structure is missed in a few per cent or more. In 25 cases, 1.3 to 2 times the area moved the energy by 0.02 eV on average (1%), and 0.19 at most. In 27 cases on nine crystalline faces, a slab half as thick again moved it by 0.01 eV on average (1%) and 0.08 at most, but on rutile TiO₂(110) the thickness moved it by up to 0.3 eV (12%).", "notes": ["Binding on this face swings with the number of layers. On the bare slab, split water is bound about 0.1 eV (8%) more strongly than the mean for six and seven layers, and NH₃ within 2% of it. The slab's highest filled level lies in its lower half, about 0.3 eV inside the upper half's gap."], "adsorption_energy_eV": {"r²SCAN+rVV10": -1.05, "rev-vdW-DF2": -0.78, "RPBE-D3": -0.89, "HSE06-D3": -1.03, "ωB97M-V": -0.95}, "agreement": "The 5 functionals agree on the sign. They span 0.27 eV, or 26% of r²SCAN+rVV10's value.", "log10_of_the_desorption_rate_per_s": {"about": "Only an estimate, which takes the binding energy for the barrier. Its prefactor of 1e16 per second is assumed, and could be off by two or three powers of ten. Each 0.1 eV of error in the energy is about another, and r²SCAN+rVV10 mostly binds too strongly, so the true rate is probably higher, and may lie outside the range. A reaction may come first.", "150 °C": {"r²SCAN+rVV10": 3, "range_over_the_functionals": [3, 7]}, "300 °C": {"r²SCAN+rVV10": 7, "range_over_the_functionals": [7, 9]}}, "in_r²SCAN+rVV10": {"geometry": {"about": "A bond here is a distance within 0.4 Å of the sum of two covalent radii, or 0.3 Å with H.", "binding": "2 of its O are each bonded to 1 Ti of the surface.", "bonds_to_the_surface": {"adsorbate O (which had bonds to 1 Ru) to surface Ti (which had bonds to 5 O)": {"ang": [2.35, 2.35], "bond_index_ICOBI": [0.16, 0.16]}}, "height_of_its_lowest_O_over_the_outermost_O_ang": 0.95, "its_most_changed_bonds_free_and_adsorbed_ang": {"Ru–O": [[1.682, 1.701], [1.682, 1.701], [1.682, 1.67], [1.682, 1.673]]}, "largest_move_in_the_slab_but_for_H_ang": {"O": 0.06}, "shortest_distance_to_its_periodic_images_ang": 8.83}, "parts_of_the_energy_eV": {"straining_the_slab": 0.08, "straining_the_adsorbate": 0.02, "joining_the_two_in_those_shapes": -1.15}, "rVV10's_term_within_the_whole_eV": -0.37, "bader_charges_e": {"net_on_the_adsorbate's_atoms": -0.04, "at_its_closest_bonds_before_and_after": {"adsorbate O (which had bonds to 1 Ru)": [-0.61, -0.7], "surface Ti (which had bonds to 5 O)": [2.33, 2.34]}}, "dipole_of_the_free_adsorbate_debye": 0.0, "shift_of_the_vacuum_level_on_adsorption_eV": -0.52, "vibrations": {"about": "Harmonic and unscaled. The slab is fixed but for atoms bonded to the adsorbate (unless 6.5 or more times as heavy as their partner), so some modes are partly the slab's. The zero-point change is with all of it fixed. The adsorbed list has only modes with over 12% of their kinetic energy on the adsorbate. Modes against the surface are rough, and those under 100 cm⁻¹ aren't listed.", "free_per_cm": [987, 986, 986, 966, 363, 363, 363, 336, 336], "adsorbed_per_cm": [998, 994, 931, 924, 365, 359, 351, 330, 325, 316, 163, 101], "change_of_zero_point_energy_on_adsorption_eV": 0.02}, "other_relaxed_structures": [{"binding": "1 of its O is bonded to 1 Ti of the surface.", "closest_bonds": ["adsorbate O (which had bonds to 1 Ru) to surface Ti (which had bonds to 5 O), 2.23 Å"], "energy_from_the_same_zero_eV": -0.79}], "structure": {"about": "In Å, from the slab's nearest atom, with z along the outward normal.", "cell_ang": [[10.972, 0.0, 0.0], [3.312, 10.46, 0.0], [0.0, 0.0, 27.0]], "adsorbate": ["Ru 1.40 0.60 3.28", "O 2.30 1.70 2.35", "O 2.36 -0.70 3.70", "O 0.85 1.36 4.66", "O 0.08 0.08 2.35"], "nearest_atoms_of_the_slab": ["Ti 0.00 0.00 0.00", "Ti 2.40 1.76 0.00", "O 0.47 1.87 0.23", "O 1.93 -0.12 0.23", "O -1.92 0.11 0.26", "O 2.87 3.62 0.26", "O -0.47 -1.87 0.25", "O 4.32 1.65 0.25", "O 4.28 -0.84 1.39", "O 1.91 -2.58 1.39", "O 0.49 4.34 1.40", "O -1.89 2.60 1.40", "Ti 3.12 -1.74 0.31", "Ti -2.38 -1.74 -0.05", "Ti 4.77 3.50 -0.05"]}}, "orbital_levels_from_the_vacuum_eV": {"about": "A thin slab's edges differ from a thick crystal's, and may be those of either face. An empty level within 1.2 eV of the vacuum is left out.", "r²SCAN+rVV10": {"clean_slab_over_the_whole_zone": {"highest_filled": -7.53, "lowest_empty": -5.3}, "free_adsorbate": {"highest_filled": -9.23, "lowest_empty": -5.73}, "clean_slab_on_the_mesh": {"highest_filled": -7.59, "lowest_empty": -5.22}, "with_the_adsorbate_on_the_mesh": {"highest_filled": -7.07, "lowest_empty": -6.47, "shares_of_those_on_the_adsorbate": [0.0, 0.94]}}, "HSE06": {"clean_slab_over_the_whole_zone": {"highest_filled": -8.26, "lowest_empty": -4.88}, "free_adsorbate": {"highest_filled": -10.05, "lowest_empty": -5.56}, "clean_slab_on_the_mesh": {"highest_filled": -8.33, "lowest_empty": -4.82}, "with_the_adsorbate_on_the_mesh": {"highest_filled": -7.73, "lowest_empty": -6.36, "shares_of_those_on_the_adsorbate": [0.0, 0.95]}}}, "runs_below": "They are those on the slab with its adsorbate, and any that ran out of memory. The references' had like inputs, and are left out with their warnings. The first steps were stopped after six on purpose, which the DFT code can call a failure.", "run_times": ["relaxations with a learned potential, and not DFT (131 atoms): 31 s on one shared H100.", "search for poses with the learned potential PET-MAD-S 1.6.0 and D3 (131 atoms): 916 s on 16 vCPUs (Intel Xeon).", "r²SCAN+rVV10 first steps from several poses in the DFT code, 2 runs (131 atoms): 860 to 2,081 s each on 8 vCPUs (AMD EPYC, Intel Xeon).", "r²SCAN+rVV10 relaxation, 3 runs (131 atoms): 190 to 413 s each on 8 vCPUs (AMD EPYC).", "r²SCAN+rVV10 forces at displaced structures, for vibrations, in the DFT code (131 atoms): 2,713 s on 8 vCPUs (AMD EPYC).", "r²SCAN+rVV10 single point, 2 runs (131 atoms): 477 to 1,619 s each on 16 vCPUs (AMD EPYC, Intel Xeon).", "rev-vdW-DF2 and RPBE single points (131 atoms): 140 s on 8 vCPUs (AMD EPYC).", "run in the DFT code that needed more memory, 2 runs: 2,131 to 4,914 s each on 8 vCPUs (Intel Xeon).", "HSE06 single point (131 atoms): 2,665 s on 16 vCPUs (Intel Xeon).", "ωB97M-V single point (131 atoms): 5,356 s on 16 vCPUs (Intel Xeon)."]}